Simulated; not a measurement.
{"formula": "SnV2O7", "space_group": "Pa-3", "property": "vacancy", "of": {"defect": "Sn vacancy", "charge": 0}, "method": {"name": "r²SCAN supercell, relaxed in a fixed cell", "program": "dft", "known_error": "In 25 pure metals the vacancy's energy was 0.3 eV from the measured one on average and up to 1.1 eV off, and five vacancies other than O's in compounds with a gap were 0.2 to 1.1 eV too low; no alloy or metallic compound was checked, and of magnetic compounds only two oxides, whose O vacancies were 0.3 and 0.9 eV too high."}, "notes": ["Those differ slightly, which adds to the error of any difference between the runs, and can by itself fail a check.", "Only the neutral defect was calculated, though in a crystal with a gap a charged one may cost less.", "The values leave out spin–orbit coupling.", "The remaining notes are on the crystal's structure and ground state.", "In our tests on thirteen oxides of pentavalent V, the gap in r²SCAN was from 13% narrower than the measured one to 30% wider, and more often wider."], "values": {"formation_energy_with_its_atom_put_in_its_element_eV": null, "element_as": null, "change_of_net_moment_muB": null}, "structure": {"cell": {"a": 8.77}, "sites": [["Sn", "4a", 0, 0, 0], ["V", "8c", 0.3839, 0.3839, 0.3839], ["O", "4b", 0.5, 0.5, 0.5], ["O", "24d", 0.0616, 0.7011, 0.4033]], "relaxed_in": "r²SCAN", "starting_structure": "a calculated one from the Materials Project"}, "ground_state": {"method": "r²SCAN", "program": "dft", "energy_above_hull_meV_per_atom": 0, "magnetic_order": "none"}, "notes_on_the_results": {"notes": ["Its energy isn't settled. Of the 49 atoms over 5.5 Å away, it moves 4 by more than the 0.5 Å that is allowed. The largest such move is O's 0.60 Å, so the supercell may be too small for it, or the crystal unstable. In a supercell of 80 atoms that repeats every 12.4 Å, the calculation gave 10.42 eV for the vacancy, against grey Sn (space group Fd-3m). The vacancy is set against the supercell relaxed without it, which lies 0.04 eV under the undistorted crystal. A lone vacancy's energy in this crystal may be very different, so nothing here counts as a value. A learned potential (PET-OMat) gave DFT its first guess. Five further starting structures for DFT had a new bond or two between the vacancy's anions, or one anion moved into the empty site. One of the second kind gave the lowest form. Its lead over the other forms may include the crystal's own gain."]}, "run_times": {"this_property": ["The learned potential PET-OMat, relaxations of a supercell with a vacancy (79 atoms, 1 defect position): 6.6 min on 16 vCPUs (AMD EPYC).", "r²SCAN relaxation in a fixed cell, 12 runs (2×2×2 k-mesh): from 53 s (79 atoms, 15 steps) to 6.7 min (79 atoms, spin-polarised, 22 steps) on 16 vCPUs, summing to 28 min.", "r²SCAN single point, 22 runs: from 24 s to 3.0 min (both of those: 79 atoms, 2×2×2 k-mesh, spin-polarised) on 16 vCPUs, summing to 22 min.", "r²SCAN single point, 2 runs (40 atoms): 14 s (32 k-points) and 15 s (16 k-points) on 4 vCPUs.", "r²SCAN single point (79 atoms, 2×2×2 k-mesh, spin-polarised): 4.3 min on 32 vCPUs (Intel Xeon).", "r²SCAN single point (79 atoms, 2×2×2 k-mesh, spin-polarised): 3.4 min on 16 vCPUs (AMD EPYC).", "Together these used 18 vCPU-hours.", "Its runs, timed or not, include those on the perfect crystal, but not any shared ones behind its element's energy."]}}